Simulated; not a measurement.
{"material": "amorphous Ta₅₉Al₄₁ oxide", "family": "optical oxide films and glasses", "design": {"base": "Ta", "second": "Al", "second_percent": 41, "third": null, "third_percent": 0, "fourth": null, "fourth_percent": 0}, "nominal_atomic_percent": {"Al": 13.27, "O": 67.64, "Ta": 19.09}, "method": "One cell of this glass, which learned potentials quenched from the melt and DFT then relaxed. One cell's values scatter about the glass's. Springs kept the hot anions from pairing. So fast a quench leaves more disorder than a real glass has, and the composition may really crystallise or unmix. VASP then calculated the cells in r²SCAN+rVV10 at one k-point, without spin. A cell counts as relaxed if no force is over 0.15 eV/Å. A learned potential proposes how the ions follow a strain or a field, and directions in which it slides are pinned. That can leave one cell's modulus a fifth too high. The moduli are Voigt's averages, an upper bound. Neighbours are counted within 1.32 times the cation's usual distance to its three nearest anions, and their means are over the cations. The mean bond length averages each kind of bond's median. The formation energy is from the elements' crystals and molecules, whose runs had their own cutoff and k-meshes, with no correction. The electrons' responses are plain r²SCAN's. The spectrum is of independent electrons on a finer mesh, with the empty bands raised by HSE06's shift. Tauc's line is fitted where α is 30,000 to 200,000 per cm, and no gap is given where it ends well below the cells' lowest transitions. The index is at 633 nm, from ε∞ in a finite field, with that spectrum's dispersion.", "check_against_measurements": {"summary": "Against measurements on dense films and bulk glasses of oxides and oxynitrides, this method's mean error, and its root-mean-square error in a change, were: density 1% low and 5% (45 cases); Young's modulus 18% low and 21% (29 cases); index 1% high and 3% (34 cases); dielectric constant κ 3% low and 37% (76 cases); Tauc gap 13% low and 23% (31 cases, and 1 with no value). Over amorphous materials of all sorts, they were 1% high and 2% for 50 bond lengths, and 1% high and 13% for 53 coordination numbers. No formation energy or thermal conductivity was compared.", "properties": {"density": {"bar": "met", "least_change_taken_as_resolved": "12%"}, "Young's modulus": {"bar": "missed, with an error in a change of 21% (23% among films), against a bar of 11% and 64% for predicting no change", "least_change_taken_as_resolved": "26%"}, "refractive index": {"bar": "missed, with an error in a change of 4.1% among films, against a bar of 3.5% and 19% for predicting no change", "least_change_taken_as_resolved": "7%"}, "dielectric constant κ": {"bar": "missed, with an error in a change of 37% (45% among films), against a bar of 15% and 90% for predicting no change", "least_change_taken_as_resolved": "57%"}, "Tauc gap": {"bar": "missed, with an error in a change of 23%, against a bar of 9% and 39% for predicting no change", "least_change_taken_as_resolved": "26%"}, "mean bond length": {"bar": "missed, with an error in a change of 2.7% among films, against a bar of 2% and 22% for predicting no change", "least_change_taken_as_resolved": "4%"}, "mean coordination number": {"bar": "missed, with an error in a change of 13% (15% among films), against a bar of 10% and 69% for predicting no change", "least_change_taken_as_resolved": "17%"}}}, "atoms_in_the_cell": {"Al": 13, "O": 67, "Ta": 19}, "density_g_per_cm3": 6.297, "youngs_modulus_gpa": 102.165, "mean_coordination": 5.219, "mean_bond_length_angstrom": 1.895, "formation_energy_ev_per_atom": -3.082, "static_dielectric_constant": 11.811, "refractive_index": 1.921, "tauc_gap_ev": 5.096, "bulk_modulus_gpa": 77.655, "shear_modulus_gpa": 39.885, "electronic_dielectric_constant": 3.572, "hse06_gap_between_levels_at_gamma_ev": 4.745, "failures": [], "structure_from_the_learned_potential": {"cubic_cell_side_angstrom": 10.906, "positions_angstrom": {"Al": [[8.345, 9.308, 2.408], [10.747, 6.403, 10.117], [6.649, 9.952, 4.835], [6.727, 1.13, 1.656], [5.145, 8.553, 2.665], [8.732, 5.828, 8.364], [1.962, 3.917, 3.932], [8.594, 6.845, 1.113], [7.863, 4.5, 5.465], [0.12, 10.669, 9.581], [0.068, 8.307, 7.79], [4.583, 8.246, 6.319], [6.932, 6.995, 6.527]], "O": [[8.262, 5.791, 6.589], [6.003, 7.8, 10.086], [3.371, 8.989, 9.794], [4.067, 9.303, 3.821], [6.231, 8.452, 5.674], [10.168, 5.937, 1.437], [5.339, 7.088, 7.457], [7.31, 5.645, 1.277], [6.828, 3.053, 5.63], [6.955, 10.025, 9.427], [7.829, 7.655, 8.031], [1.082, 0.553, 2.42], [8.914, 1.926, 0.18], [2.413, 1.167, 7.302], [2.57, 2.931, 2.612], [0.211, 4.248, 3.715], [3.681, 9.525, 7.02], [9.96, 9.941, 2.997], [2.655, 5.544, 3.801], [10.415, 6.676, 8.355], [0.901, 5.021, 10.231], [1.261, 9.715, 4.644], [4.94, 4.9, 10.662], [3.507, 0.722, 2.003], [1.112, 9.751, 8.386], [10.141, 8.805, 6.317], [10.512, 0.859, 5.657], [4.507, 8.737, 1.045], [9.616, 1.984, 3.265], [9.762, 9.333, 9.029], [8.166, 0.187, 1.864], [8.918, 6.684, 10.233], [3.315, 0.815, 4.555], [3.044, 3.06, 0.1], [8.504, 4.945, 3.878], [8.824, 7.491, 2.883], [6.907, 5.287, 8.795], [8.153, 8.57, 0.735], [3.731, 7.036, 5.363], [5.084, 4.111, 2.856], [6.596, 2.739, 0.901], [5.74, 0.091, 0.683], [0.848, 7.799, 10.55], [4.513, 0.2, 9.169], [6.136, 5.644, 5.311], [1.961, 4.861, 6.306], [10.467, 10.521, 0.322], [9.317, 3.463, 5.935], [3.569, 5.847, 8.83], [6.66, 9.329, 3.128], [5.134, 6.795, 2.923], [7.476, 1.875, 8.28], [9.31, 4.179, 8.962], [0.34, 2.266, 0.877], [2.921, 6.266, 0.537], [8.317, 10.276, 4.97], [1.891, 0.474, 10.228], [4.616, 2.677, 7.287], [1.55, 7.61, 6.986], [10.404, 1.263, 8.826], [1.433, 2.703, 5.25], [2.055, 8.897, 2.019], [5.964, 0.308, 5.908], [3.795, 3.503, 4.902], [5.873, 1.438, 3.17], [0.268, 6.802, 4.51], [2.367, 3.574, 8.471]], "Ta": [[5.425, 6.26, 9.183], [2.874, 10.551, 8.323], [10.421, 2.578, 4.816], [2.76, 2.977, 6.784], [1.832, 6.526, 5.58], [2.536, 8.06, 0.407], [10.052, 0.821, 1.655], [2.68, 4.695, 10.087], [6.233, 1.866, 6.85], [2.457, 10.257, 3.372], [9.968, 5.913, 3.316], [5.243, 9.775, 10.36], [10.171, 10.055, 4.974], [4.62, 5.56, 4.163], [5.992, 4.411, 1.21], [4.122, 2.025, 3.448], [9.033, 2.382, 9.318], [2.066, 1.617, 0.884], [8.156, 8.614, 9.609]]}}, "structure_relaxed_by_dft": {"cubic_cell_side_angstrom": 10.863, "positions_angstrom": {"Al": [[8.332, 9.265, 2.609], [10.659, 6.344, 10.198], [6.657, 9.78, 4.712], [6.988, 1.325, 1.436], [5.069, 8.328, 2.61], [8.666, 5.828, 8.392], [1.971, 3.858, 3.94], [8.58, 6.919, 1.127], [7.842, 4.492, 5.454], [0.128, 10.668, 9.527], [0.078, 8.231, 7.85], [4.543, 8.214, 6.253], [6.897, 6.965, 6.555]], "O": [[8.227, 5.756, 6.604], [6.013, 7.852, 10.104], [3.366, 8.988, 9.714], [4.013, 9.083, 3.814], [6.2, 8.367, 5.625], [10.168, 5.966, 1.342], [5.302, 7.151, 7.463], [7.31, 5.741, 1.305], [6.792, 3.056, 5.612], [6.937, 10.027, 9.339], [7.8, 7.626, 8.035], [1.131, 0.617, 2.479], [8.555, 1.783, 0.317], [2.275, 1.155, 7.288], [2.598, 2.919, 2.583], [0.221, 4.219, 3.682], [3.67, 9.533, 6.916], [10.125, 9.856, 2.908], [2.604, 5.527, 3.782], [10.363, 6.613, 8.4], [0.899, 4.984, 10.196], [1.334, 9.696, 4.676], [4.843, 5.038, 10.686], [3.541, 0.702, 1.946], [1.117, 9.702, 8.365], [10.123, 8.775, 6.372], [10.27, 0.778, 5.59], [4.461, 8.763, 1.03], [9.533, 2.058, 3.189], [9.735, 9.327, 8.98], [8.166, 0.138, 2.054], [8.82, 6.694, 10.209], [3.485, 0.794, 4.508], [3.023, 3.082, 0.09], [8.474, 4.938, 3.857], [8.84, 7.456, 2.893], [6.821, 5.276, 8.764], [8.194, 8.633, 0.771], [3.702, 6.925, 5.39], [5.086, 3.986, 2.978], [6.467, 2.999, 0.913], [5.874, 0.238, 0.599], [0.781, 7.815, 10.489], [4.503, 0.25, 9.1], [6.091, 5.623, 5.34], [1.806, 4.763, 6.209], [10.41, 10.499, 0.291], [9.292, 3.452, 5.915], [3.536, 5.921, 8.789], [6.536, 9.143, 3.033], [5.075, 6.524, 2.77], [7.439, 1.905, 8.28], [9.187, 4.17, 9.085], [0.257, 2.214, 0.843], [2.833, 6.319, 0.553], [8.367, 9.753, 4.546], [1.874, 0.489, 10.19], [4.569, 2.489, 7.156], [1.525, 7.526, 6.991], [10.282, 1.313, 8.874], [1.406, 2.562, 5.169], [2.031, 8.957, 1.989], [6.208, 0.259, 5.782], [3.729, 3.535, 4.905], [5.973, 1.465, 2.976], [0.212, 6.823, 4.474], [2.454, 3.604, 8.406]], "Ta": [[5.392, 6.321, 9.183], [2.874, 10.502, 8.275], [10.347, 2.541, 4.765], [2.723, 2.913, 6.728], [1.771, 6.471, 5.548], [2.474, 8.108, 0.369], [10.04, 0.687, 1.749], [2.686, 4.729, 10.035], [6.256, 1.801, 6.796], [2.546, 10.244, 3.377], [9.96, 5.856, 3.252], [5.256, 9.831, 10.345], [10.244, 9.898, 4.941], [4.551, 5.428, 4.24], [5.878, 4.649, 1.333], [4.239, 2.001, 3.3], [8.898, 2.381, 9.422], [2.022, 1.661, 0.886], [8.139, 8.625, 9.616]]}}, "run_times": ["melt and quench on the learned potential PET-MAD-S 1.6 (with VASP's single points, to correct its pressure), 6 runs (98 to 99 atoms): 3,895 to 5,531 s each on 4 vCPUs (Intel Xeon).", "r²SCAN+rVV10 relaxation in VASP, 6 runs (98 to 99 atoms): 377 to 1,329 s each on 16 vCPUs (AMD EPYC, Intel Xeon).", "r²SCAN response to a field in VASP, 4 runs (99 atoms): 1,752 to 2,695 s each on 16 vCPUs (AMD EPYC).", "r²SCAN+rVV10 force constants in VASP, 4 runs (99 atoms): 688 to 1,130 s each on 16 vCPUs (AMD EPYC).", "r²SCAN+rVV10 elastic constants in VASP, 6 runs (98 to 99 atoms): 780 to 1,832 s each on 16 vCPUs (AMD EPYC, Intel Xeon).", "HSE06 levels in VASP, 4 runs (99 atoms): 171 to 232 s each on 16 vCPUs (AMD EPYC, Intel Xeon).", "r²SCAN optical spectrum in VASP, 4 runs (99 atoms): 556 to 743 s each on 16 vCPUs (AMD EPYC, Intel Xeon).", "r²SCAN response to a field in VASP (again, by damped steps, as the Born charges had missed their sum rule) (99 atoms): 4,012 s on 16 vCPUs (AMD EPYC)."]}